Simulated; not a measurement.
{"material": "amorphous SiO₂/largely crystalline HfO₂ with an oxide layer of 75% Ga and 25% Ge", "family": "dipole layers between amorphous silica and largely crystalline hafnia", "design": {"dopant": "Ge", "codopant": "Ga", "share": 75}, "added_cations_1e14_per_cm2": {"Ga": 5.44, "Ge": 1.81}, "method": "Learned potentials made this structure. NEP89 quenched the two films, and PET-MAD relaxed them, and then, with every mass set to 25 u, melted the middle of the stack at 5000 K, held it at 3200 K for 4.5 ps, cooled it to 1400 K in 9 ps and then to 100 K, and relaxed it. r²SCAN at 500 eV (PAW, Γ point, dipole correction) then relaxed it for up to 12 steps, towards 0.12 eV/Å. Atoms tagged 0 stayed where the potentials put them, and those tagged 2 moved as one body. The undoped stacks' and crystalline oxides' values were calculated beforehand in the DFT code, with the same PAW files. A threshold shift is the vacuum step of a blank, which is the same stack with a layer of HfO₂, less this stack's.", "check_against_measurements": "This method missed its check: for six elements, differences between mean shifts were 0.32 V off, where 0.25 was allowed and predicting no change gives 0.44. That supports a large change's direction, and not its size. The other quantities are unchecked. No measured shift was compared for Ga. No measured shift was compared for Ge.", "limits": "There is no silicon channel, gate metal or fixed charge, and the layer was put at the interface by hand. The potentials have no explicit long-range electrostatics. PET-MAD's energies favour large dipoles more than r²SCAN's do, so it probably exaggerates differences between layers. The slab's free faces can set its gap. The melt's height is fixed by an assumed volume for each oxide, which the added thickness mostly repeats.", "note": "This is one small glass. Its step scatters from glass to glass by 0.6 to 1.2 V, depending on the layer, so only the mean of many is a prediction. A state's shares are as the DFT code divides it among the atoms, and another division would give other shares.", "zero_of_the_shifts": "The blank only adds HfO₂ to HfO₂, which should shift nothing, yet its vacuum step lies 0.26 ± 0.05 V from that of the stack with no layer, for an unknown cause. So the zero of these shifts is unsure by about that much, and those from the blank were mostly more negative than the measured ones.", "threshold_shift_of_all_cells_V": {"mean": 0.175, "standard_error": 0.072, "cells": 128, "mean_from_the_stack_with_no_layer": 0.44}, "r2SCAN": {"vacuum_step_hafnia_less_silica_eV": -1.691, "slab_gap_eV": 4.109, "highest_filled_state_shares": {"O": 0.96, "Si": 0.03, "Hf": 0.0, "Ge": 0.0, "Ga": 0.0}, "lowest_empty_state_shares": {"O": 0.55, "Si": 0.02, "Hf": 0.12, "Ge": 0.04, "Ga": 0.26}, "threshold_shift_V": 0.141, "largest_force_left_eV_per_angstrom": 0.057, "dopants": {"Ga": {"effective_coordination_number": 3.72, "oxygen_bond_angstrom": 1.852, "share_of_its_oxygens_on_Si": 0.22, "share_of_its_oxygens_on_Hf": 0.67}, "Ge": {"effective_coordination_number": 3.98, "oxygen_bond_angstrom": 1.746, "share_of_its_oxygens_on_Si": 0.75, "share_of_its_oxygens_on_Hf": 0.25}}, "Si_O_Si_bridges": 42, "oxygens_on_one_Si": 12, "O_O_bonds": 0}, "structure_from_the_learned_potentials": {"cell_angstrom": [10.5, 10.5, 29.0], "elements": "O O Si O O O O O O O Si O O O Si Si O O Si Si O O Si Si O O Si O Si Si O Si Si Si Si Si O Si Si O Si O Si O O O O O Si O O O O O O Si O O O O O O O Si O O Si O O O O O Hf O O Hf O O O O O Hf Hf Hf O Hf O O O O Hf O O O Hf O O Hf Hf O O O O O O O Hf O O O Hf Hf Hf O O O O O O O O Hf O O O Hf Hf Hf O Hf O Hf O O Hf O O O O Hf Hf Hf O O Ge O Ga Ga Ga O O O O O O O Ge O O Ga O Ga O Ga O", "tags": "010111010010110100001001011111000111000000000101000011110111110111111000211212212211112222212211112211211212211121122121221121121222211211221221111111111111111111111", "positions_angstrom": [[8.918, 8.432, 8.465], [3.883, 0.608, 13.306], [9.775, 1.052, 7.231], [8.045, 10.465, 10.353], [9.42, 5.327, 10.899], [5.803, 0.82, 11.426], [4.837, 8.443, 8.063], [3.065, 5.032, 17.932], [6.283, 1.078, 8.679], [0.777, 1.049, 6.644], [5.438, 7.622, 11.246], [5.702, 6.305, 5.634], [0.773, 10.12, 10.552], [4.65, 6.78, 10.054], [7.134, 6.383, 6.507], [1.711, 8.811, 10.681], [3.78, 4.45, 5.38], [2.109, 9.531, 5.519], [1.842, 8.138, 6.36], [5.511, 2.351, 8.033], [9.06, 7.974, 11.284], [2.535, 3.349, 7.333], [4.111, 5.93, 6.03], [8.261, 4.134, 10.574], [6.579, 3.515, 7.81], [0.855, 7.428, 10.29], [0.584, 1.112, 9.959], [4.455, 4.119, 12.02], [1.803, 7.016, 12.855], [10.114, 6.752, 11.211], [4.159, 5.885, 7.654], [8.142, 3.76, 7.532], [2.794, 3.078, 8.902], [0.367, 2.672, 12.554], [2.875, 4.388, 11.649], [2.011, 8.31, 15.453], [8.94, 2.442, 6.932], [2.239, 0.499, 6.217], [9.228, 8.556, 6.874], [8.087, 7.658, 6.105], [5.133, 6.892, 8.497], [8.111, 5.044, 6.507], [3.501, 2.99, 6.069], [4.367, 2.756, 9.102], [4.866, 2.257, 6.559], [0.051, 2.125, 11.069], [2.849, 6.98, 5.711], [6.905, 4.833, 11.098], [3.508, 9.333, 8.392], [3.264, 0.193, 7.498], [6.653, 6.576, 8.049], [2.259, 8.384, 7.929], [6.642, 8.121, 10.289], [2.686, 5.926, 12.09], [1.798, 3.473, 12.477], [5.245, 10.37, 12.648], [0.204, 7.961, 6.417], [2.537, 4.212, 10.05], [7.718, 2.525, 10.718], [5.615, 6.544, 12.44], [7.134, 2.048, 14.424], [2.079, 8.498, 12.237], [8.663, 4.085, 9.043], [6.942, 1.144, 10.286], [3.117, 9.329, 9.97], [9.546, 3.595, 12.844], [5.844, 4.94, 12.326], [1.921, 1.773, 9.332], [0.241, 6.607, 12.713], [9.102, 10.183, 6.622], [2.8, 1.732, 5.286], [9.939, 0.973, 8.851], [10.356, 8.027, 23.287], [5.175, 0.174, 19.984], [7.342, 4.946, 17.844], [6.855, 2.779, 23.29], [1.467, 10.336, 19.921], [1.608, 4.073, 23.661], [3.356, 1.304, 21.9], [2.461, 7.611, 19.629], [10.354, 9.279, 21.704], [3.356, 2.778, 23.287], [5.036, 1.22, 18.03], [10.186, 9.221, 19.558], [1.572, 5.017, 20.062], [7.137, 0.211, 15.578], [8.606, 1.634, 23.714], [3.356, 6.555, 21.902], [6.857, 6.554, 21.901], [8.604, 9.322, 23.662], [8.606, 5.442, 22.189], [8.605, 10.361, 20.079], [10.356, 6.557, 21.898], [1.604, 1.632, 23.712], [1.673, 1.058, 18.212], [8.242, 9.149, 15.637], [6.498, 10.323, 17.645], [0.019, 3.567, 19.613], [3.356, 8.028, 23.289], [5.105, 1.632, 23.713], [10.341, 4.893, 18.015], [8.943, 4.046, 15.63], [10.355, 1.305, 21.901], [3.42, 10.392, 18.06], [1.384, 4.335, 15.572], [5.106, 6.882, 23.714], [8.723, 6.33, 18.339], [6.855, 9.278, 21.705], [10.355, 4.029, 21.707], [0.095, 9.861, 17.698], [6.819, 9.385, 19.448], [8.664, 2.736, 17.164], [6.857, 8.027, 23.288], [10.405, 7.267, 19.207], [0.629, 9.233, 15.14], [5.101, 4.073, 23.662], [8.602, 4.074, 23.664], [1.984, 1.058, 15.855], [6.856, 1.305, 21.902], [4.295, 3.892, 15.292], [8.608, 6.882, 23.714], [5.106, 0.192, 22.189], [3.238, 2.477, 17.743], [8.512, 2.888, 19.23], [3.355, 4.028, 21.704], [3.449, 3.851, 19.55], [6.791, 4.117, 19.578], [1.604, 0.192, 22.186], [5.054, 5.125, 20.084], [5.105, 5.442, 22.189], [5.105, 9.322, 23.662], [8.604, 0.193, 22.188], [6.855, 4.027, 21.706], [1.746, 2.488, 19.764], [3.651, 9.107, 19.631], [1.604, 9.323, 23.66], [9.124, 1.134, 15.943], [8.524, 5.35, 20.11], [3.356, 9.277, 21.704], [10.356, 2.778, 23.29], [1.603, 6.412, 18.454], [1.605, 5.443, 22.189], [1.604, 6.882, 23.714], [5.254, 2.752, 19.318], [8.211, 8.782, 10.016], [6.246, 10.117, 13.894], [10.397, 5.151, 16.004], [5.712, 2.885, 15.234], [0.272, 0.672, 15.145], [3.34, 9.21, 15.32], [4.862, 8.932, 11.993], [0.067, 2.266, 17.887], [1.82, 7.63, 16.883], [5.31, 8.113, 19.409], [6.584, 4.411, 13.687], [0.419, 1.419, 13.548], [3.45, 0.414, 15.0], [8.222, 8.241, 18.571], [2.123, 7.082, 14.425], [2.918, 3.918, 16.412], [4.86, 1.073, 15.844], [9.778, 8.682, 16.386], [9.651, 6.798, 16.459], [8.176, 3.512, 13.97], [6.681, 2.297, 16.949]]}, "structure_after_r2SCAN": {"cell_angstrom": [10.5, 10.5, 29.0], "elements": "O O Si O O O O O O O Si O O O Si Si O O Si Si O O Si Si O O Si O Si Si O Si Si Si Si Si O Si Si O Si O Si O O O O O Si O O O O O O Si O O O O O O O Si O O Si O O O O O Hf O O Hf O O O O O Hf Hf Hf O Hf O O O O Hf O O O Hf O O Hf Hf O O O O O O O Hf O O O Hf Hf Hf O O O O O O O O Hf O O O Hf Hf Hf O Hf O Hf O O Hf O O O O Hf Hf Hf O O Ge O Ga Ga Ga O O O O O O O Ge O O Ga O Ga O Ga O", "tags": "010111010010110100001001011111000111000000000101000011110111110111111000211212212211112222212211112211211212211121122121221121121222211211221221111111111111111111111", "positions_angstrom": [[8.918, 8.432, 8.465], [3.98, 0.654, 13.279], [9.775, 1.052, 7.231], [8.081, 10.469, 10.351], [9.496, 5.304, 10.9], [5.84, 0.831, 11.398], [4.837, 8.443, 8.063], [3.28, 5.12, 17.862], [6.283, 1.078, 8.679], [0.777, 1.049, 6.644], [5.477, 7.631, 11.249], [5.702, 6.305, 5.634], [0.78, 10.13, 10.551], [4.684, 6.782, 10.065], [7.134, 6.383, 6.507], [1.726, 8.829, 10.674], [3.78, 4.45, 5.38], [2.109, 9.531, 5.519], [1.842, 8.138, 6.36], [5.511, 2.351, 8.033], [9.089, 7.954, 11.286], [2.535, 3.349, 7.333], [4.111, 5.93, 6.03], [8.31, 4.135, 10.573], [6.579, 3.515, 7.81], [0.883, 7.438, 10.284], [0.594, 1.122, 9.951], [4.542, 4.144, 11.98], [1.874, 7.028, 12.832], [10.16, 6.745, 11.212], [4.159, 5.885, 7.654], [8.142, 3.76, 7.532], [2.794, 3.078, 8.902], [0.498, 2.687, 12.529], [2.964, 4.413, 11.612], [2.183, 8.365, 15.394], [8.94, 2.442, 6.932], [2.239, 0.499, 6.217], [9.228, 8.556, 6.874], [8.087, 7.658, 6.105], [5.133, 6.892, 8.497], [8.111, 5.044, 6.507], [3.501, 2.99, 6.069], [4.367, 2.756, 9.102], [4.866, 2.257, 6.559], [0.094, 2.154, 11.06], [2.849, 6.98, 5.711], [6.973, 4.865, 11.088], [3.508, 9.333, 8.392], [3.264, 0.193, 7.498], [6.653, 6.576, 8.049], [2.259, 8.384, 7.929], [6.672, 8.138, 10.292], [2.76, 5.949, 12.06], [1.927, 3.473, 12.448], [5.315, 10.381, 12.622], [0.204, 7.961, 6.417], [2.566, 4.238, 10.027], [7.764, 2.528, 10.738], [5.684, 6.562, 12.449], [7.311, 2.076, 14.365], [2.11, 8.518, 12.223], [8.663, 4.085, 9.043], [6.982, 1.154, 10.273], [3.128, 9.345, 9.966], [9.722, 3.636, 12.872], [5.92, 4.962, 12.317], [1.933, 1.768, 9.321], [0.311, 6.606, 12.708], [9.102, 10.183, 6.622], [2.8, 1.732, 5.286], [9.939, 0.973, 8.851], [10.585, 8.102, 23.214], [5.405, 0.258, 19.91], [7.564, 5.0, 17.776], [7.085, 2.854, 23.217], [1.684, 10.415, 19.856], [1.838, 4.147, 23.589], [3.585, 1.379, 21.827], [2.672, 7.697, 19.563], [10.584, 9.353, 21.631], [3.585, 2.853, 23.215], [5.25, 1.306, 17.972], [10.416, 9.289, 19.491], [1.792, 5.095, 19.994], [7.305, 0.247, 15.492], [8.835, 1.708, 23.641], [3.585, 6.63, 21.829], [7.086, 6.629, 21.829], [8.834, 9.397, 23.589], [8.836, 5.516, 22.116], [8.832, 10.428, 20.011], [10.586, 6.631, 21.825], [1.834, 1.706, 23.639], [1.883, 1.139, 18.143], [8.441, 9.215, 15.544], [6.711, 10.4, 17.566], [0.236, 3.635, 19.545], [3.585, 8.103, 23.216], [5.335, 1.707, 23.64], [10.543, 4.959, 17.945], [9.121, 4.115, 15.582], [10.585, 1.38, 21.828], [3.634, 10.475, 17.998], [1.573, 4.386, 15.528], [5.336, 6.957, 23.641], [8.934, 6.402, 18.256], [7.084, 9.352, 21.632], [10.584, 4.104, 21.634], [0.308, 9.932, 17.633], [7.046, 9.466, 19.36], [8.849, 2.808, 17.116], [7.086, 8.102, 23.216], [10.612, 7.337, 19.136], [0.811, 9.291, 15.081], [5.331, 4.147, 23.59], [8.832, 4.149, 23.591], [2.148, 1.114, 15.833], [7.085, 1.38, 21.829], [4.47, 3.943, 15.215], [8.838, 6.956, 23.641], [5.335, 0.266, 22.116], [3.457, 2.565, 17.684], [8.719, 2.957, 19.188], [3.585, 4.103, 21.631], [3.673, 3.942, 19.476], [7.012, 4.198, 19.513], [1.834, 0.267, 22.114], [5.277, 5.212, 20.011], [5.335, 5.517, 22.117], [5.334, 9.397, 23.589], [8.834, 0.268, 22.116], [7.085, 4.102, 21.633], [1.966, 2.57, 19.696], [3.874, 9.184, 19.556], [1.833, 9.397, 23.587], [9.296, 1.206, 15.89], [8.736, 5.444, 20.04], [3.585, 9.351, 21.632], [10.585, 2.853, 23.217], [1.816, 6.491, 18.398], [1.834, 5.517, 22.117], [1.834, 6.956, 23.641], [5.474, 2.839, 19.264], [8.243, 8.784, 10.026], [6.351, 10.141, 13.842], [10.585, 5.216, 15.926], [5.882, 2.932, 15.156], [0.435, 0.717, 15.108], [3.516, 9.255, 15.263], [4.895, 8.94, 11.997], [0.257, 2.324, 17.839], [2.006, 7.703, 16.834], [5.532, 8.205, 19.326], [6.693, 4.413, 13.657], [0.6, 1.421, 13.499], [3.607, 0.468, 14.979], [8.438, 8.314, 18.488], [2.238, 7.11, 14.391], [3.119, 4.0, 16.353], [5.031, 1.136, 15.793], [9.963, 8.747, 16.326], [9.848, 6.865, 16.382], [8.323, 3.563, 13.942], [6.86, 2.391, 16.889]]}, "run_times": ["melt and quench of 2 cells with the learned potential PET-MAD, 64 runs (165 atoms): 2,608 to 5,691 s each on 4 vCPUs (AMD EPYC, Intel Xeon).", "r²SCAN relaxation, 128 runs (165 atoms): 103 to 816 s each on 16 vCPUs (AMD EPYC, Intel Xeon).", "HSE06 single point, 4 runs (165 atoms): 396 to 759 s each on 16 vCPUs (AMD EPYC)."]}